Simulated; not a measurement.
{"material": "amorphous Ga₀.₅Y₀.₅O₀.₉₁N₀.₃₉ on 4H-SiC", "family": "amorphous insulators on GaN and silicon carbide", "design": {"channel": "4H-SiC", "host": "Ga", "guest": "Y", "share": 0.5, "nitrogen": 0.3}, "what": "one periodic stack of amorphous Ga₀.₅Y₀.₅O₀.₉₁N₀.₃₉ and 4H-SiC(0001), with two interfaces", "formula": "Ga24Y24C120H24N22O51Si120", "method": "Quenched from the melt with the learned potential PET-MAD, and partly relaxed in r²SCAN with the channel's inner planes held. The barriers use this stack's line-up, HSE06 edges for the channel, and dielectric-dependent PBE0 edges for the vibrating glass. The channel is two mirrored halves, whose backs are capped with hydrogen and face each other across a gap.", "check_against_measurements": {"summary": "Barriers for holes were compared with 18 photoemission values from three groups, mostly of simple oxides on GaN. A change of insulator within one group's values was 0.63 eV off, against 1.03 eV for predicting no change, but among the metal oxides alone it was hardly better than predicting no change. Barriers for electrons failed the same check (1.6 eV off, no better than no change), and oxynitrides, the interface's own dipole and the other properties are unchecked.", "properties": {"barrier for holes": {"bar": "missed, with an error in a change of 0.63 eV, where 0.5 was allowed and predicting no change gives 1.03", "least_change_taken_as_resolved": "0.65 eV"}}, "failed": {"barrier for electrons": "an error in a change of 1.63 eV, against a bar of 0.50 and 1.60 for predicting no change"}}, "known_limit": "Against 12 measured cases on GaN and SiC, ten of this method's conduction edges were within about 0.8 eV, as often high as low. MgO's was about 3 eV too low, and that of an oxide of Al and Ti 1.5 eV too high. So a change in the barrier for electrons between insulators was no better than predicting none.", "caveats": ["By our own rule, a cell is partly crystallised if its cations' strongest Bragg peak is over half a perfect crystal's. Glassy ones have 0.15 to 0.4 of it, and some lie between.", "The hybrid's gaps of these glasses can miss those of real films by about 2 eV either way. Silica's is 9.9 eV against a measured 8.9 (Afanas'ev and Stesmans, 2000), and MgO's barriers on GaN are 2.3 eV for holes and 0.1 for electrons, against a measured 1.2 and 2.8 (Supardan and colleagues, 2019)."], "quench_ps": 13.8, "partly_crystallised": false, "strongest_bragg_peak_of_the_cations": 0.317, "barriers_ev": {"electrons": -0.848, "holes": 1.54}, "r2scan_gap_at_one_k_point_ev": 2.003, "largest_force_left_ev_angstrom": 0.088, "structure_from_learned_potential": {"lattice_angstrom": [[9.228, 5.328, 0.0], [-9.228, 5.328, 0.0], [0.0, 0.0, 47.071]], "sites_fractional": [["Si", 0.9976, 0.5023, 0.5814], ["Si", 0.1672, 0.8342, 0.5809], ["Si", 0.0019, 0.0, 0.5826], ["Si", 0.1644, 0.3313, 0.5832], ["Si", 0.3287, 0.6632, 0.5836], ["Si", 0.3384, 0.1698, 0.5845], ["Si", 0.5015, 0.5037, 0.58], ["Si", 0.6684, 0.836, 0.5828], ["Si", 0.5003, 0.0, 0.5833], ["Si", 0.6668, 0.3388, 0.5837], ["Si", 0.8329, 0.6684, 0.5809], ["Si", 0.8321, 0.1674, 0.5845], ["C", 0.1655, 0.6668, 0.5684], ["C", 0.335, 0.0019, 0.5698], ["C", 0.169, 0.1668, 0.5697], ["C", 0.3314, 0.4996, 0.5686], ["C", 0.4986, 0.8321, 0.5701], ["C", 0.5013, 0.335, 0.5687], ["C", 0.6687, 0.671, 0.5684], ["C", 0.8346, 0.0022, 0.5696], ["C", 0.6661, 0.1691, 0.5704], ["C", 0.8323, 0.5013, 0.5687], ["C", 0.0001, 0.8338, 0.5682], ["C", 0.9983, 0.3343, 0.57], ["Si", 0.1666, 0.6664, 0.5286], ["Si", 0.3339, 0.0009, 0.5291], ["Si", 0.1675, 0.167, 0.5294], ["Si", 0.3325, 0.4997, 0.5288], ["Si", 0.4996, 0.833, 0.5294], ["Si", 0.4997, 0.3328, 0.5289], ["Si", 0.6671, 0.6679, 0.5284], ["Si", 0.8336, 0.0007, 0.5293], ["Si", 0.6665, 0.1671, 0.5296], ["Si", 0.8329, 0.4998, 0.5286], ["Si", 0.9999, 0.8335, 0.5284], ["Si", 0.9996, 0.3332, 0.5293], ["C", 0.1667, 0.5, 0.5154], ["C", 0.3333, 0.8333, 0.5154], ["C", 0.1667, 1.0, 0.5154], ["C", 0.3333, 0.3333, 0.5154], ["C", 0.5, 0.6667, 0.5154], ["C", 0.5, 0.1667, 0.5154], ["C", 0.6667, 0.5, 0.5154], ["C", 0.8333, 0.8333, 0.5154], ["C", 0.6667, 1.0, 0.5154], ["C", 0.8333, 0.3333, 0.5154], ["C", 0.0, 0.6667, 0.5154], ["C", 0.0, 0.1667, 0.5154], ["Si", 0.1667, 0.5, 0.4752], ["Si", 0.3333, 0.8333, 0.4752], ["Si", 0.1667, 1.0, 0.4752], ["Si", 0.3333, 0.3333, 0.4752], ["Si", 0.5, 0.6667, 0.4752], ["Si", 0.5, 0.1667, 0.4752], ["Si", 0.6667, 0.5, 0.4752], ["Si", 0.8333, 0.8333, 0.4752], ["Si", 0.6667, 1.0, 0.4752], ["Si", 0.8333, 0.3333, 0.4752], ["Si", 0.0, 0.6667, 0.4752], ["Si", 0.0, 0.1667, 0.4752], ["C", 0.1667, 0.6667, 0.4618], ["C", 0.3333, 0.0, 0.4618], ["C", 0.1667, 0.1667, 0.4618], ["C", 0.3333, 0.5, 0.4618], ["C", 0.5, 0.8333, 0.4618], ["C", 0.5, 0.3333, 0.4618], ["C", 0.6667, 0.6667, 0.4618], ["C", 0.8333, 0.0, 0.4618], ["C", 0.6667, 0.1667, 0.4618], ["C", 0.8333, 0.5, 0.4618], ["C", 0.0, 0.8333, 0.4618], ["C", 0.0, 0.3333, 0.4618], ["Si", 0.1667, 0.6667, 0.4217], ["Si", 0.3333, 0.0, 0.4217], ["Si", 0.1667, 0.1667, 0.4217], ["Si", 0.3333, 0.5, 0.4217], ["Si", 0.5, 0.8333, 0.4217], ["Si", 0.5, 0.3333, 0.4217], ["Si", 0.6667, 0.6667, 0.4217], ["Si", 0.8333, 0.0, 0.4217], ["Si", 0.6667, 0.1667, 0.4217], ["Si", 0.8333, 0.5, 0.4217], ["Si", 0.0, 0.8333, 0.4217], ["Si", 0.0, 0.3333, 0.4217], ["C", 1.0, 0.5, 0.4085], ["C", 0.1667, 0.8333, 0.4085], ["C", 0.0, 0.0, 0.4085], ["C", 0.1667, 0.3333, 0.4085], ["C", 0.3333, 0.6667, 0.4085], ["C", 0.3333, 0.1667, 0.4085], ["C", 0.5, 0.5, 0.4085], ["C", 0.6667, 0.8333, 0.4085], ["C", 0.5, 1.0, 0.4085], ["C", 0.6667, 0.3333, 0.4085], ["C", 0.8333, 0.6667, 0.4085], ["C", 0.8333, 0.1667, 0.4085], ["Si", 1.0, 0.5, 0.3682], ["Si", 0.1667, 0.8333, 0.3682], ["Si", 0.0, 0.0, 0.3682], ["Si", 0.1667, 0.3333, 0.3682], ["Si", 0.3333, 0.6667, 0.3682], ["Si", 0.3333, 0.1667, 0.3682], ["Si", 0.5, 0.5, 0.3682], ["Si", 0.6667, 0.8333, 0.3682], ["Si", 0.5, 1.0, 0.3682], ["Si", 0.6667, 0.3333, 0.3682], ["Si", 0.8333, 0.6667, 0.3682], ["Si", 0.8333, 0.1667, 0.3682], ["C", 0.1667, 0.6667, 0.3548], ["C", 0.3333, 0.0, 0.3548], ["C", 0.1667, 0.1667, 0.3548], ["C", 0.3333, 0.5, 0.3548], ["C", 0.5, 0.8333, 0.3548], ["C", 0.5, 0.3333, 0.3548], ["C", 0.6667, 0.6667, 0.3548], ["C", 0.8333, 0.0, 0.3548], ["C", 0.6667, 0.1667, 0.3548], ["C", 0.8333, 0.5, 0.3548], ["C", 0.0, 0.8333, 0.3548], ["C", 0.0, 0.3333, 0.3548], ["H", 0.1667, 0.6667, 0.3321], ["H", 0.3333, 0.0, 0.3321], ["H", 0.1667, 0.1667, 0.3321], ["H", 0.3333, 0.5, 0.3321], ["H", 0.5, 0.8333, 0.3321], ["H", 0.5, 0.3333, 0.3321], ["H", 0.6667, 0.6667, 0.3321], ["H", 0.8333, 0.0, 0.3321], ["H", 0.6667, 0.1667, 0.3321], ["H", 0.8333, 0.5, 0.3321], ["H", 0.0, 0.8333, 0.3321], ["H", 0.0, 0.3333, 0.3321], ["Si", 0.9986, 0.5048, 0.0008], ["Si", 0.1685, 0.8434, 0.9975], ["Si", 0.9945, 0.0026, 0.0009], ["Si", 0.1684, 0.3407, 0.9985], ["Si", 0.3343, 0.6715, 0.0017], ["Si", 0.3368, 0.1744, 0.0003], ["Si", 0.5064, 0.5095, 0.0003], ["Si", 0.6665, 0.8382, 0.0009], ["Si", 0.5004, 0.002, 0.9993], ["Si", 0.6665, 0.3346, 0.9973], ["Si", 0.8358, 0.6717, 0.9995], ["Si", 0.8322, 0.1702, 0.0002], ["C", 0.1663, 0.6728, 0.0125], ["C", 0.3356, 0.0055, 0.0127], ["C", 0.1662, 0.1721, 0.0125], ["C", 0.3343, 0.5035, 0.0133], ["C", 0.4994, 0.837, 0.0139], ["C", 0.5038, 0.3394, 0.0129], ["C", 0.6709, 0.6726, 0.0138], ["C", 0.8317, 0.0046, 0.0144], ["C", 0.6651, 0.169, 0.0128], ["C", 0.8316, 0.5021, 0.0124], ["C", 0.0011, 0.8374, 0.0134], ["C", 0.002, 0.3386, 0.0129], ["Si", 0.1663, 0.6682, 0.0532], ["Si", 0.3336, 0.0008, 0.053], ["Si", 0.1665, 0.1679, 0.0531], ["Si", 0.3331, 0.4999, 0.0535], ["Si", 0.5, 0.8343, 0.0538], ["Si", 0.5011, 0.3342, 0.0531], ["Si", 0.6678, 0.6676, 0.0536], ["Si", 0.8331, 0.0007, 0.0538], ["Si", 0.6659, 0.167, 0.053], ["Si", 0.8325, 0.5001, 0.053], ["Si", 0.0004, 0.8339, 0.0532], ["Si", 0.0008, 0.3341, 0.0533], ["C", 0.1667, 0.5, 0.0667], ["C", 0.3333, 0.8333, 0.0667], ["C", 0.1667, 1.0, 0.0667], ["C", 0.3333, 0.3333, 0.0667], ["C", 0.5, 0.6667, 0.0667], ["C", 0.5, 0.1667, 0.0667], ["C", 0.6667, 0.5, 0.0667], ["C", 0.8333, 0.8333, 0.0667], ["C", 0.6667, 1.0, 0.0667], ["C", 0.8333, 0.3333, 0.0667], ["C", 0.0, 0.6667, 0.0667], ["C", 0.0, 0.1667, 0.0667], ["Si", 0.1667, 0.5, 0.107], ["Si", 0.3333, 0.8333, 0.107], ["Si", 0.1667, 1.0, 0.107], ["Si", 0.3333, 0.3333, 0.107], ["Si", 0.5, 0.6667, 0.107], ["Si", 0.5, 0.1667, 0.107], ["Si", 0.6667, 0.5, 0.107], ["Si", 0.8333, 0.8333, 0.107], ["Si", 0.6667, 1.0, 0.107], ["Si", 0.8333, 0.3333, 0.107], ["Si", 0.0, 0.6667, 0.107], ["Si", 0.0, 0.1667, 0.107], ["C", 0.1667, 0.6667, 0.1204], ["C", 0.3333, 0.0, 0.1204], ["C", 0.1667, 0.1667, 0.1204], ["C", 0.3333, 0.5, 0.1204], ["C", 0.5, 0.8333, 0.1204], ["C", 0.5, 0.3333, 0.1204], ["C", 0.6667, 0.6667, 0.1204], ["C", 0.8333, 0.0, 0.1204], ["C", 0.6667, 0.1667, 0.1204], ["C", 0.8333, 0.5, 0.1204], ["C", 0.0, 0.8333, 0.1204], ["C", 0.0, 0.3333, 0.1204], ["Si", 0.1667, 0.6667, 0.1605], ["Si", 0.3333, 0.0, 0.1605], ["Si", 0.1667, 0.1667, 0.1605], ["Si", 0.3333, 0.5, 0.1605], ["Si", 0.5, 0.8333, 0.1605], ["Si", 0.5, 0.3333, 0.1605], ["Si", 0.6667, 0.6667, 0.1605], ["Si", 0.8333, 0.0, 0.1605], ["Si", 0.6667, 0.1667, 0.1605], ["Si", 0.8333, 0.5, 0.1605], ["Si", 0.0, 0.8333, 0.1605], ["Si", 0.0, 0.3333, 0.1605], ["C", 1.0, 0.5, 0.1737], ["C", 0.1667, 0.8333, 0.1737], ["C", 0.0, 0.0, 0.1737], ["C", 0.1667, 0.3333, 0.1737], ["C", 0.3333, 0.6667, 0.1737], ["C", 0.3333, 0.1667, 0.1737], ["C", 0.5, 0.5, 0.1737], ["C", 0.6667, 0.8333, 0.1737], ["C", 0.5, 1.0, 0.1737], ["C", 0.6667, 0.3333, 0.1737], ["C", 0.8333, 0.6667, 0.1737], ["C", 0.8333, 0.1667, 0.1737], ["Si", 1.0, 0.5, 0.214], ["Si", 0.1667, 0.8333, 0.214], ["Si", 0.0, 0.0, 0.214], ["Si", 0.1667, 0.3333, 0.214], ["Si", 0.3333, 0.6667, 0.214], ["Si", 0.3333, 0.1667, 0.214], ["Si", 0.5, 0.5, 0.214], ["Si", 0.6667, 0.8333, 0.214], ["Si", 0.5, 1.0, 0.214], ["Si", 0.6667, 0.3333, 0.214], ["Si", 0.8333, 0.6667, 0.214], ["Si", 0.8333, 0.1667, 0.214], ["C", 0.1667, 0.6667, 0.2274], ["C", 0.3333, 0.0, 0.2274], ["C", 0.1667, 0.1667, 0.2274], ["C", 0.3333, 0.5, 0.2274], ["C", 0.5, 0.8333, 0.2274], ["C", 0.5, 0.3333, 0.2274], ["C", 0.6667, 0.6667, 0.2274], ["C", 0.8333, 0.0, 0.2274], ["C", 0.6667, 0.1667, 0.2274], ["C", 0.8333, 0.5, 0.2274], ["C", 0.0, 0.8333, 0.2274], ["C", 0.0, 0.3333, 0.2274], ["H", 0.1667, 0.6667, 0.2501], ["H", 0.3333, 0.0, 0.2501], ["H", 0.1667, 0.1667, 0.2501], ["H", 0.3333, 0.5, 0.2501], ["H", 0.5, 0.8333, 0.2501], ["H", 0.5, 0.3333, 0.2501], ["H", 0.6667, 0.6667, 0.2501], ["H", 0.8333, 0.0, 0.2501], ["H", 0.6667, 0.1667, 0.2501], ["H", 0.8333, 0.5, 0.2501], ["H", 0.0, 0.8333, 0.2501], ["H", 0.0, 0.3333, 0.2501], ["O", 0.8274, 0.1601, 0.619], ["Y", 0.4003, 0.3451, 0.7532], ["O", 0.3209, 0.5306, 0.7504], ["Ga", 0.5562, 0.9564, 0.6987], ["N", 0.613, 0.3436, 0.7517], ["N", 0.1826, 0.8169, 0.7377], ["Y", 0.8887, 0.3093, 0.6977], ["Ga", 0.3506, 0.5481, 0.7932], ["N", 0.4118, 0.7574, 0.6956], ["Ga", 0.3376, 0.3447, 0.6314], ["Y", 0.6372, 0.1568, 0.77], ["N", 0.982, 0.0012, 0.9644], ["Ga", 0.8326, 0.3816, 0.9403], ["Ga", 0.6891, 0.4706, 0.7834], ["N", 0.1797, 0.3591, 0.9593], ["Y", 0.5901, 0.8744, 0.8155], ["O", 0.9235, 0.3194, 0.9151], ["Ga", 0.5031, 0.8197, 0.9464], ["Y", 0.9598, 0.4403, 0.813], ["Y", 0.081, 0.363, 0.7547], ["N", 0.3526, 0.1797, 0.6214], ["O", 0.872, 0.3115, 0.8526], ["O", 0.5255, 0.1034, 0.8901], ["Ga", 0.5314, 0.9367, 0.8835], ["O", 0.1551, 0.4094, 0.8016], ["Ga", 0.3891, 0.648, 0.8797], ["O", 0.3352, 0.6755, 0.9662], ["N", 0.0259, 0.7609, 0.6704], ["O", 0.6703, 0.837, 0.6181], ["Y", 0.6551, 0.5477, 0.8964], ["O", 0.1029, 0.4841, 0.6724], ["Y", 0.396, 0.7844, 0.7514], ["O", 0.6234, 0.4145, 0.8581], ["Ga", 0.0969, 0.1164, 0.7117], ["O", 0.8446, 0.2106, 0.745], ["O", 0.0026, 0.9883, 0.6173], ["O", 0.7178, 0.3328, 0.8051], ["O", 0.5057, 0.0362, 0.8132], ["O", 0.6821, 0.0146, 0.8559], ["O", 0.8347, 0.6299, 0.7212], ["O", 0.0754, 0.6172, 0.8398], ["O", 0.9982, 0.5148, 0.6177], ["O", 0.5092, 0.518, 0.9658], ["O", 0.9999, 0.5091, 0.9648], ["O", 0.5133, 0.5879, 0.8633], ["Y", 0.0212, 0.4962, 0.8816], ["Y", 0.1586, 0.6915, 0.6941], ["Ga", 0.6661, 0.4488, 0.717], ["N", 0.126, 0.9444, 0.7972], ["Y", 0.1764, 0.9978, 0.6478], ["N", 0.1627, 0.33, 0.6199], ["Y", 0.8528, 0.0071, 0.7638], ["O", 0.4235, 0.4408, 0.6645], ["Ga", 0.9334, 0.7922, 0.7975], ["O", 0.7973, 0.8462, 0.8001], ["N", 0.9579, 0.9336, 0.7295], ["O", 0.4043, 0.8009, 0.8555], ["O", 0.1356, 0.0978, 0.9146], ["O", 0.8367, 0.5126, 0.91], ["O", 0.8869, 0.146, 0.8084], ["O", 0.0186, 0.5103, 0.7277], ["Ga", 0.8982, 0.7964, 0.6972], ["Ga", 0.1601, 0.025, 0.9508], ["O", 0.1549, 0.6242, 0.9173], ["O", 0.7029, 0.3829, 0.6825], ["Y", 0.3395, 0.5072, 0.6986], ["O", 0.086, 0.8336, 0.8854], ["N", 0.5014, 0.4833, 0.7965], ["O", 0.6716, 0.3553, 0.6186], ["O", 0.8429, 0.8044, 0.9109], ["Ga", 0.4982, 0.4493, 0.8359], ["O", 0.4949, 0.0183, 0.7312], ["Y", 0.4864, 0.8117, 0.6433], ["O", 0.5115, 0.485, 0.7178], ["Y", 0.0216, 0.7228, 0.9276], ["N", 0.499, 0.7878, 0.908], ["N", 0.3118, 0.6551, 0.6199], ["O", 0.5087, 0.5091, 0.6147], ["Y", 0.2583, 0.8242, 0.8245], ["N", 0.1709, 0.8603, 0.9614], ["O", 0.3208, 0.2739, 0.8399], ["Ga", 0.173, 0.5289, 0.947], ["O", 0.4984, 0.9873, 0.9636], ["O", 0.4409, 0.3659, 0.9128], ["O", 0.7523, 0.7722, 0.6718], ["O", 0.8402, 0.6796, 0.9642], ["N", 0.3365, 0.1841, 0.9634], ["Y", 0.1193, 0.1594, 0.8135], ["N", 0.662, 0.8384, 0.9651], ["Ga", 0.1499, 0.486, 0.6341], ["Y", 0.6245, 0.2111, 0.8464], ["Y", 0.251, 0.2833, 0.8817], ["O", 0.2204, 0.469, 0.8806], ["O", 0.8388, 0.1832, 0.966], ["O", 0.3693, 0.0136, 0.6764], ["Y", 0.5743, 0.1804, 0.6488], ["O", 0.6201, 0.9308, 0.7687], ["Ga", 0.9823, 0.6492, 0.746], ["N", 0.8957, 0.6106, 0.7836], ["O", 0.1041, 0.1798, 0.7676], ["Y", 0.8538, 0.0089, 0.6471], ["O", 0.1139, 0.3015, 0.7118], ["N", 0.707, 0.0855, 0.6767], ["Ga", 0.362, 0.3619, 0.9487], ["N", 0.3624, 0.7276, 0.7975], ["O", 0.0527, 0.0693, 0.6738], ["N", 0.6652, 0.3247, 0.9606], ["O", 0.5001, 0.9956, 0.6186], ["N", 0.0195, 0.1006, 0.863], ["N", 0.2676, 0.1293, 0.7303], ["Ga", 0.3324, 0.0147, 0.7148], ["Y", 0.9771, 0.1725, 0.9353], ["Ga", 0.8761, 0.1349, 0.8488], ["O", 0.1565, 0.8295, 0.6159], ["Ga", 0.8132, 0.83, 0.9492], ["O", 0.8328, 0.6625, 0.6163], ["Y", 0.6607, 0.5567, 0.6504], ["Ga", 0.9959, 0.6775, 0.6343], ["Y", 0.494, 0.1536, 0.9352], ["Ga", 0.0064, 0.9473, 0.8862], ["Ga", 0.134, 0.9642, 0.7551]]}, "structure_after_r2scan": {"lattice_angstrom": [[9.228, 5.328, 0.0], [-9.228, 5.328, 0.0], [0.0, 0.0, 47.071]], "sites_fractional": [["Si", 0.9968, 0.4986, 0.5812], ["Si", 0.1651, 0.8301, 0.5803], ["Si", 0.0028, 0.997, 0.5826], ["Si", 0.1632, 0.3276, 0.5826], ["Si", 0.3269, 0.6601, 0.5834], ["Si", 0.3353, 0.1653, 0.5835], ["Si", 0.4994, 0.5004, 0.5801], ["Si", 0.6657, 0.832, 0.5833], ["Si", 0.4977, 0.997, 0.5833], ["Si", 0.6653, 0.3375, 0.583], ["Si", 0.8322, 0.6659, 0.5808], ["Si", 0.8312, 0.1641, 0.5846], ["C", 0.1641, 0.6633, 0.5682], ["C", 0.3333, 0.9979, 0.5694], ["C", 0.167, 0.1639, 0.569], ["C", 0.3303, 0.4972, 0.5685], ["C", 0.4977, 0.8302, 0.5702], ["C", 0.4998, 0.3329, 0.5684], ["C", 0.667, 0.6681, 0.5687], ["C", 0.8336, 0.9991, 0.5704], ["C", 0.6651, 0.1669, 0.5707], ["C", 0.832, 0.4992, 0.5685], ["C", 0.9989, 0.8309, 0.568], ["C", 0.9966, 0.3308, 0.5699], ["Si", 0.1664, 0.6658, 0.5284], ["Si", 0.3336, 0.0001, 0.529], ["Si", 0.1671, 0.1664, 0.5291], ["Si", 0.3325, 0.4994, 0.5288], ["Si", 0.4993, 0.8324, 0.5294], ["Si", 0.4997, 0.3326, 0.5287], ["Si", 0.667, 0.6674, 0.5285], ["Si", 0.8334, 0.0001, 0.5295], ["Si", 0.6662, 0.1667, 0.5296], ["Si", 0.833, 0.4996, 0.5285], ["Si", 0.9997, 0.833, 0.5283], ["Si", 0.9992, 0.3325, 0.5292], ["C", 0.1667, 0.5, 0.5154], ["C", 0.3333, 0.8333, 0.5154], ["C", 0.1667, 1.0, 0.5154], ["C", 0.3333, 0.3333, 0.5154], ["C", 0.5, 0.6667, 0.5154], ["C", 0.5, 0.1667, 0.5154], ["C", 0.6667, 0.5, 0.5154], ["C", 0.8333, 0.8333, 0.5154], ["C", 0.6667, 1.0, 0.5154], ["C", 0.8333, 0.3333, 0.5154], ["C", 0.0, 0.6667, 0.5154], ["C", 0.0, 0.1667, 0.5154], ["Si", 0.1667, 0.5, 0.4752], ["Si", 0.3333, 0.8333, 0.4752], ["Si", 0.1667, 1.0, 0.4752], ["Si", 0.3333, 0.3333, 0.4752], ["Si", 0.5, 0.6667, 0.4752], ["Si", 0.5, 0.1667, 0.4752], ["Si", 0.6667, 0.5, 0.4752], ["Si", 0.8333, 0.8333, 0.4752], ["Si", 0.6667, 1.0, 0.4752], ["Si", 0.8333, 0.3333, 0.4752], ["Si", 0.0, 0.6667, 0.4752], ["Si", 0.0, 0.1667, 0.4752], ["C", 0.1667, 0.6667, 0.4618], ["C", 0.3333, 0.0, 0.4618], ["C", 0.1667, 0.1667, 0.4618], ["C", 0.3333, 0.5, 0.4618], ["C", 0.5, 0.8333, 0.4618], ["C", 0.5, 0.3333, 0.4618], ["C", 0.6667, 0.6667, 0.4618], ["C", 0.8333, 0.0, 0.4618], ["C", 0.6667, 0.1667, 0.4618], ["C", 0.8333, 0.5, 0.4618], ["C", 0.0, 0.8333, 0.4618], ["C", 0.0, 0.3333, 0.4618], ["Si", 0.1667, 0.6667, 0.4217], ["Si", 0.3333, 0.0, 0.4217], ["Si", 0.1667, 0.1667, 0.4217], ["Si", 0.3333, 0.5, 0.4217], ["Si", 0.5, 0.8333, 0.4217], ["Si", 0.5, 0.3333, 0.4217], ["Si", 0.6667, 0.6667, 0.4217], ["Si", 0.8333, 0.0, 0.4217], ["Si", 0.6667, 0.1667, 0.4217], ["Si", 0.8333, 0.5, 0.4217], ["Si", 0.0, 0.8333, 0.4217], ["Si", 0.0, 0.3333, 0.4217], ["C", 1.0, 0.5, 0.4085], ["C", 0.1667, 0.8333, 0.4085], ["C", 0.0, 0.0, 0.4085], ["C", 0.1667, 0.3333, 0.4085], ["C", 0.3333, 0.6667, 0.4085], ["C", 0.3333, 0.1667, 0.4085], ["C", 0.5, 0.5, 0.4085], ["C", 0.6667, 0.8333, 0.4085], ["C", 0.5, 1.0, 0.4085], ["C", 0.6667, 0.3333, 0.4085], ["C", 0.8333, 0.6667, 0.4085], ["C", 0.8333, 0.1667, 0.4085], ["Si", 1.0, 0.5, 0.3682], ["Si", 0.1667, 0.8333, 0.3682], ["Si", 0.0, 0.0, 0.3682], ["Si", 0.1667, 0.3333, 0.3682], ["Si", 0.3333, 0.6667, 0.3682], ["Si", 0.3333, 0.1667, 0.3682], ["Si", 0.5, 0.5, 0.3682], ["Si", 0.6667, 0.8333, 0.3682], ["Si", 0.5, 1.0, 0.3682], ["Si", 0.6667, 0.3333, 0.3682], ["Si", 0.8333, 0.6667, 0.3682], ["Si", 0.8333, 0.1667, 0.3682], ["C", 0.1667, 0.6667, 0.3548], ["C", 0.3333, 0.0, 0.3548], ["C", 0.1667, 0.1667, 0.3548], ["C", 0.3333, 0.5, 0.3548], ["C", 0.5, 0.8333, 0.3548], ["C", 0.5, 0.3333, 0.3548], ["C", 0.6667, 0.6667, 0.3548], ["C", 0.8333, 0.0, 0.3548], ["C", 0.6667, 0.1667, 0.3548], ["C", 0.8333, 0.5, 0.3548], ["C", 0.0, 0.8333, 0.3548], ["C", 0.0, 0.3333, 0.3548], ["H", 0.1667, 0.6667, 0.3321], ["H", 0.3333, 0.0, 0.3321], ["H", 0.1667, 0.1667, 0.3321], ["H", 0.3333, 0.5, 0.3321], ["H", 0.5, 0.8333, 0.3321], ["H", 0.5, 0.3333, 0.3321], ["H", 0.6667, 0.6667, 0.3321], ["H", 0.8333, 0.0, 0.3321], ["H", 0.6667, 0.1667, 0.3321], ["H", 0.8333, 0.5, 0.3321], ["H", 0.0, 0.8333, 0.3321], ["H", 0.0, 0.3333, 0.3321], ["Si", 0.999, 0.5012, 0.0007], ["Si", 0.1683, 0.8382, 0.9976], ["Si", 0.9943, 0.9982, 0.001], ["Si", 0.1691, 0.3363, 0.9988], ["Si", 0.3342, 0.6677, 0.0019], ["Si", 0.3365, 0.1692, 0.0003], ["Si", 0.506, 0.5061, 0.0001], ["Si", 0.6675, 0.8357, 0.0006], ["Si", 0.5005, 0.9973, 0.9991], ["Si", 0.6657, 0.3303, 0.9971], ["Si", 0.8357, 0.6673, 0.9998], ["Si", 0.8331, 0.168, 0.0003], ["C", 0.1664, 0.6688, 0.0125], ["C", 0.3359, 0.0014, 0.0127], ["C", 0.1664, 0.168, 0.0125], ["C", 0.3348, 0.5007, 0.0133], ["C", 0.4998, 0.8334, 0.0137], ["C", 0.5031, 0.3362, 0.0126], ["C", 0.6706, 0.6695, 0.0136], ["C", 0.8322, 0.0023, 0.0143], ["C", 0.6654, 0.1656, 0.0127], ["C", 0.8317, 0.4984, 0.0123], ["C", 0.001, 0.8338, 0.0135], ["C", 0.0026, 0.3358, 0.0129], ["Si", 0.1662, 0.6675, 0.0532], ["Si", 0.3338, 0.0001, 0.053], ["Si", 0.1664, 0.1672, 0.0532], ["Si", 0.3332, 0.4994, 0.0535], ["Si", 0.5002, 0.8337, 0.0537], ["Si", 0.5011, 0.3337, 0.053], ["Si", 0.6676, 0.6671, 0.0535], ["Si", 0.8329, 0.0002, 0.0538], ["Si", 0.6657, 0.1662, 0.053], ["Si", 0.8324, 0.4993, 0.053], ["Si", 0.0003, 0.8332, 0.0533], ["Si", 0.0009, 0.3337, 0.0533], ["C", 0.1667, 0.5, 0.0667], ["C", 0.3333, 0.8333, 0.0667], ["C", 0.1667, 1.0, 0.0667], ["C", 0.3333, 0.3333, 0.0667], ["C", 0.5, 0.6667, 0.0667], ["C", 0.5, 0.1667, 0.0667], ["C", 0.6667, 0.5, 0.0667], ["C", 0.8333, 0.8333, 0.0667], ["C", 0.6667, 1.0, 0.0667], ["C", 0.8333, 0.3333, 0.0667], ["C", 0.0, 0.6667, 0.0667], ["C", 0.0, 0.1667, 0.0667], ["Si", 0.1667, 0.5, 0.107], ["Si", 0.3333, 0.8333, 0.107], ["Si", 0.1667, 1.0, 0.107], ["Si", 0.3333, 0.3333, 0.107], ["Si", 0.5, 0.6667, 0.107], ["Si", 0.5, 0.1667, 0.107], ["Si", 0.6667, 0.5, 0.107], ["Si", 0.8333, 0.8333, 0.107], ["Si", 0.6667, 1.0, 0.107], ["Si", 0.8333, 0.3333, 0.107], ["Si", 0.0, 0.6667, 0.107], ["Si", 0.0, 0.1667, 0.107], ["C", 0.1667, 0.6667, 0.1204], ["C", 0.3333, 0.0, 0.1204], ["C", 0.1667, 0.1667, 0.1204], ["C", 0.3333, 0.5, 0.1204], ["C", 0.5, 0.8333, 0.1204], ["C", 0.5, 0.3333, 0.1204], ["C", 0.6667, 0.6667, 0.1204], ["C", 0.8333, 0.0, 0.1204], ["C", 0.6667, 0.1667, 0.1204], ["C", 0.8333, 0.5, 0.1204], ["C", 0.0, 0.8333, 0.1204], ["C", 0.0, 0.3333, 0.1204], ["Si", 0.1667, 0.6667, 0.1605], ["Si", 0.3333, 0.0, 0.1605], ["Si", 0.1667, 0.1667, 0.1605], ["Si", 0.3333, 0.5, 0.1605], ["Si", 0.5, 0.8333, 0.1605], ["Si", 0.5, 0.3333, 0.1605], ["Si", 0.6667, 0.6667, 0.1605], ["Si", 0.8333, 0.0, 0.1605], ["Si", 0.6667, 0.1667, 0.1605], ["Si", 0.8333, 0.5, 0.1605], ["Si", 0.0, 0.8333, 0.1605], ["Si", 0.0, 0.3333, 0.1605], ["C", 1.0, 0.5, 0.1737], ["C", 0.1667, 0.8333, 0.1737], ["C", 0.0, 0.0, 0.1737], ["C", 0.1667, 0.3333, 0.1737], ["C", 0.3333, 0.6667, 0.1737], ["C", 0.3333, 0.1667, 0.1737], ["C", 0.5, 0.5, 0.1737], ["C", 0.6667, 0.8333, 0.1737], ["C", 0.5, 1.0, 0.1737], ["C", 0.6667, 0.3333, 0.1737], ["C", 0.8333, 0.6667, 0.1737], ["C", 0.8333, 0.1667, 0.1737], ["Si", 1.0, 0.5, 0.214], ["Si", 0.1667, 0.8333, 0.214], ["Si", 0.0, 0.0, 0.214], ["Si", 0.1667, 0.3333, 0.214], ["Si", 0.3333, 0.6667, 0.214], ["Si", 0.3333, 0.1667, 0.214], ["Si", 0.5, 0.5, 0.214], ["Si", 0.6667, 0.8333, 0.214], ["Si", 0.5, 1.0, 0.214], ["Si", 0.6667, 0.3333, 0.214], ["Si", 0.8333, 0.6667, 0.214], ["Si", 0.8333, 0.1667, 0.214], ["C", 0.1667, 0.6667, 0.2274], ["C", 0.3333, 0.0, 0.2274], ["C", 0.1667, 0.1667, 0.2274], ["C", 0.3333, 0.5, 0.2274], ["C", 0.5, 0.8333, 0.2274], ["C", 0.5, 0.3333, 0.2274], ["C", 0.6667, 0.6667, 0.2274], ["C", 0.8333, 0.0, 0.2274], ["C", 0.6667, 0.1667, 0.2274], ["C", 0.8333, 0.5, 0.2274], ["C", 0.0, 0.8333, 0.2274], ["C", 0.0, 0.3333, 0.2274], ["H", 0.1667, 0.6667, 0.2501], ["H", 0.3333, 0.0, 0.2501], ["H", 0.1667, 0.1667, 0.2501], ["H", 0.3333, 0.5, 0.2501], ["H", 0.5, 0.8333, 0.2501], ["H", 0.5, 0.3333, 0.2501], ["H", 0.6667, 0.6667, 0.2501], ["H", 0.8333, 0.0, 0.2501], ["H", 0.6667, 0.1667, 0.2501], ["H", 0.8333, 0.5, 0.2501], ["H", 0.0, 0.8333, 0.2501], ["H", 0.0, 0.3333, 0.2501], ["O", 0.8206, 0.1566, 0.6198], ["Y", 0.4166, 0.3147, 0.7517], ["O", 0.336, 0.4945, 0.7506], ["Ga", 0.5784, 0.9267, 0.7005], ["N", 0.6278, 0.3127, 0.7513], ["N", 0.1925, 0.7861, 0.7383], ["Y", 0.9086, 0.2839, 0.7], ["Ga", 0.3642, 0.5142, 0.7932], ["N", 0.4275, 0.7289, 0.6976], ["Ga", 0.3298, 0.3292, 0.6307], ["Y", 0.6503, 0.1257, 0.7707], ["N", 0.9822, 0.9931, 0.9644], ["Ga", 0.8316, 0.3609, 0.9415], ["Ga", 0.6993, 0.4403, 0.7832], ["N", 0.1801, 0.35, 0.9594], ["Y", 0.598, 0.8447, 0.8159], ["O", 0.9149, 0.2979, 0.9144], ["Ga", 0.5017, 0.8073, 0.9464], ["Y", 0.9686, 0.409, 0.813], ["Y", 0.0941, 0.3283, 0.7559], ["N", 0.3442, 0.1691, 0.6199], ["O", 0.8787, 0.2862, 0.8524], ["O", 0.5286, 0.0796, 0.8902], ["Ga", 0.5346, 0.9122, 0.8838], ["O", 0.1671, 0.3751, 0.8019], ["Ga", 0.3872, 0.621, 0.8802], ["O", 0.3342, 0.6691, 0.9663], ["N", 0.0305, 0.7393, 0.6703], ["O", 0.6631, 0.8309, 0.6188], ["Y", 0.6562, 0.5285, 0.8972], ["O", 0.1153, 0.4653, 0.6731], ["Y", 0.405, 0.7521, 0.7511], ["O", 0.6345, 0.3925, 0.8588], ["Ga", 0.1073, 0.0853, 0.7113], ["O", 0.8569, 0.1786, 0.7455], ["O", 0.008, 0.9823, 0.6171], ["O", 0.7258, 0.3035, 0.8054], ["O", 0.5145, 0.0067, 0.8125], ["O", 0.6866, 0.9885, 0.8561], ["O", 0.8492, 0.5971, 0.7209], ["O", 0.0819, 0.5894, 0.8389], ["O", 0.9965, 0.5055, 0.6176], ["O", 0.5072, 0.5123, 0.9653], ["O", 0.0007, 0.5018, 0.9645], ["O", 0.5088, 0.556, 0.8632], ["Y", 0.0166, 0.4779, 0.882], ["Y", 0.1717, 0.6763, 0.6928], ["Ga", 0.6819, 0.4155, 0.7163], ["N", 0.1357, 0.9129, 0.7969], ["Y", 0.197, 0.9871, 0.6476], ["N", 0.1594, 0.3227, 0.6191], ["Y", 0.8612, 0.9733, 0.764], ["O", 0.4208, 0.4113, 0.6643], ["Ga", 0.9433, 0.7599, 0.7983], ["O", 0.808, 0.8159, 0.801], ["N", 0.968, 0.9027, 0.7293], ["O", 0.4089, 0.7752, 0.8555], ["O", 0.1335, 0.0798, 0.9141], ["O", 0.8365, 0.4952, 0.9104], ["O", 0.8874, 0.1174, 0.8075], ["O", 0.0362, 0.4794, 0.7299], ["Ga", 0.9053, 0.7651, 0.6973], ["Ga", 0.1593, 0.0138, 0.951], ["O", 0.1544, 0.6078, 0.9167], ["O", 0.7282, 0.3467, 0.6831], ["Y", 0.3482, 0.48, 0.6991], ["O", 0.0791, 0.8071, 0.8853], ["N", 0.5127, 0.4493, 0.7965], ["O", 0.6735, 0.3563, 0.6182], ["O", 0.8412, 0.7888, 0.9109], ["Ga", 0.5059, 0.4191, 0.8362], ["O", 0.5074, 0.9899, 0.7316], ["Y", 0.4766, 0.8074, 0.6442], ["O", 0.525, 0.4491, 0.7156], ["Y", 0.0193, 0.7054, 0.9285], ["N", 0.4986, 0.7623, 0.9084], ["N", 0.31, 0.6501, 0.62], ["O", 0.5023, 0.5015, 0.6149], ["Y", 0.2665, 0.793, 0.8234], ["N", 0.1692, 0.8495, 0.9613], ["O", 0.3288, 0.243, 0.8403], ["Ga", 0.1755, 0.5199, 0.9473], ["O", 0.4975, 0.9794, 0.9633], ["O", 0.4394, 0.3478, 0.9129], ["O", 0.7593, 0.7447, 0.672], ["O", 0.8393, 0.6714, 0.9645], ["N", 0.3355, 0.1738, 0.9633], ["Y", 0.1279, 0.1256, 0.8141], ["N", 0.6658, 0.8377, 0.9645], ["Ga", 0.1508, 0.4782, 0.6339], ["Y", 0.6309, 0.1855, 0.8468], ["Y", 0.2537, 0.2619, 0.8813], ["O", 0.2165, 0.4435, 0.8814], ["O", 0.8434, 0.1837, 0.9658], ["O", 0.3491, 0.9359, 0.6771], ["Y", 0.6566, 0.1821, 0.6446], ["O", 0.629, 0.8972, 0.7688], ["Ga", 0.9953, 0.6174, 0.7464], ["N", 0.9056, 0.5801, 0.7836], ["O", 0.1082, 0.1397, 0.7679], ["Y", 0.8552, 0.9705, 0.6485], ["O", 0.1262, 0.2717, 0.7125], ["N", 0.727, 0.0561, 0.6779], ["Ga", 0.3624, 0.3516, 0.9491], ["N", 0.3718, 0.692, 0.7973], ["O", 0.062, 0.0451, 0.6736], ["N", 0.6616, 0.3159, 0.9603], ["O", 0.4999, 0.9934, 0.6188], ["N", 0.0248, 0.0745, 0.8611], ["N", 0.2785, 0.097, 0.7297], ["Ga", 0.342, 0.9787, 0.715], ["Y", 0.9809, 0.1635, 0.9358], ["Ga", 0.8803, 0.1088, 0.8481], ["O", 0.1548, 0.8201, 0.6153], ["Ga", 0.8133, 0.8203, 0.9493], ["O", 0.832, 0.659, 0.6163], ["Y", 0.6532, 0.5296, 0.6487], ["Ga", 0.9943, 0.6691, 0.6337], ["Y", 0.4931, 0.1432, 0.935], ["Ga", 0.0056, 0.9264, 0.8865], ["Ga", 0.1413, 0.9339, 0.7549]]}, "definitions": "The barrier for holes is the channel's valence edge less the insulator's, and that for electrons is the insulator's conduction edge less the channel's. By our own rule, the glass's valence edge passes over one filled level for every 20 anions, which in oxides usually puts it 0.2 to 0.7 eV under the highest, and with nitrogen can put it further. Its conduction edge passes over up to as many empty levels that are spread over fewer than ten atoms.", "run_times": ["r²SCAN and HSE06 on the channel's crystal (8 atoms): 8 s on 16 vCPUs (Intel Xeon).", "melt, quench and vibrations of the glass with PET-MAD, 6 runs (115 atoms): 844 to 1,939 s each on 4 vCPUs (AMD EPYC, Intel Xeon).", "r²SCAN relaxation of the glass in the DFT code, 6 runs (115 atoms): 233 to 443 s each on 16 vCPUs (Intel Xeon).", "levels of the glass in the DFT code, once with HSE06 and twice with dielectric-dependent PBE0, 6 runs (115 atoms): 599 to 1,135 s each on 16 vCPUs (Intel Xeon).", "melt and quench of the insulator on the channel with PET-MAD, 10 runs (289 atoms): 1,073 to 1,561 s each on 16 vCPUs (AMD EPYC).", "r²SCAN relaxation of the stack in the DFT code, 10 runs (385 atoms): 336 to 670 s each on 16 vCPUs (Intel Xeon)."]}